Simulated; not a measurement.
{"step": "Ni(CH3CH(CH2)CH3)(tmeda)Cl* → Ni(CH3C(CH2)CH3)(tmeda)Cl* + H*", "abbreviations": {"CH3CH(CH2)CH3": "isobutyl, C4H9", "tmeda": "tetramethylethylenediamine, C6H16N2"}, "face": "NiAl(100)", "about": "Part of a network of reactions for the thermal atomic layer deposition of NiAl on itself. The slab was cut from the crystal at rev-vdW-DF2's lattice (a = 2.881 Å), and is 8.6 Å thick, with its lowest 57% of atoms held and Al outermost. In rev-vdW-DF2 its surface energy is 26% above that of the lowest face that was tried, (110), at chemical potentials midway between those of the film's equilibria with its two neighbouring solids. In rev-vdW-DF2's tests of this slab with Cl, CO and an adatom, a finer k-mesh than the energies' moved an energy of adsorption by up to 0.02 eV (1.4%), a wider cell (where the site was the same) by 0.007 eV (0.4%), and more held layers by 0.03 eV (1.9%), where the percentages are of those energies' mean size.", "method": "Plane-wave PAW DFT in our DFT code. rev-vdW-DF2 made the structures and vibrations, from starts that learned potentials proposed, and r²SCAN+rVV10, optB88-vdW and RPBE are single points on those structures. optB88-vdW is close kin to rev-vdW-DF2, so their agreement shows little, and RPBE has no dispersion, so it binds large fragments too weakly. A star marks what is adsorbed. Each fragment is alone in its cell on a clean face, where a film that grows is crowded and rough. Energies are electronic, with no zero-point energy unless they say so. The slab is Al72Ni54, with its lowest 72 atoms held, in a cell of 1.49 nm² by 27.5 Å, with a dipole correction. Its k-mesh is 2×2 shifted for structures and 3×3 shifted for energies, which are extrapolated from a Gaussian smearing of 0.2 eV. Each energy had a search for lower electronic states. rev-vdW-DF2's also tested for a magnet, and the other methods have spin only where it found one. Wavenumbers are with the slab held still, so by the reduced mass the stretch of a bond to one of its atoms is too low, by up to about half where that atom is much the lighter. Reactants and products are each at their lowest found, and apart, from runs that aren't among those timed here. Atoms count as bonded within 1.22 times the sum of their covalent radii plus 0.1 Å, and hollows of different stacking aren't told apart.", "search": "The learned potential PET-MAD began 18 scans and 40 guesses with the bonds half made, and refined the lowest, which it also tried at 24 other places. Another learned potential climbed from 32 copies of the lowest tops. A second search began from a low pose of Ni(CH3CH(CH2)CH3)(tmeda)Cl* that DFT had relaxed, and DFT also tried pulling that apart. DFT tried 4 of the lowest paths, and a lower one may exist. Moves between sites and conformers are taken to be faster than the step. One calculator jumped between all these structures, which is the likely cause of any warning on its trajectory's energy.", "known_errors": ["Against 15 barriers of small molecules on Ru, Rh, Ir and NiAl, derived from measurements (three are those of functionals that match molecular beams, one of them RPBE), the mean absolute error was 0.41 eV (46% of the mean size) in rev-vdW-DF2, 0.50 (55%) in r²SCAN+rVV10, 0.35 (39%) in optB88-vdW and 0.16 (18%) in RPBE. On average rev-vdW-DF2 put the 7 from the gas 0.56 eV (77%) too low, the 5 splittings on the surface 0.29 eV (31%) too low and the 3 recombinations 0.28 eV (22%) too high. In rev-vdW-DF2, 29 differences between them of over 0.2 eV (0.87 on average) were 58% off, and 86% had the right sign. So rev-vdW-DF2 missed our pass mark (0.2 eV and 25%, with differences under 50% off and 85% right in sign). RPBE met it. Trends between faces are barely tested. No measured case had a halogen, a precursor or a large ligand, or was on Mo or a silicide.", "In all 26 whole reactions that were checked against tabulated enthalpies (of metal halides, carbonyls and RuO₄), all four methods put the way from the gaseous precursor to the film too far uphill, by a mean 1.6 to 1.9 eV a molecule (47% to 57% of the mean size). Their spread doesn't show this error, and how it's shared among the steps is unknown.", "A random 162 steps were searched again on PET-MAD alone, about three times as hard and from another seed. In rev-vdW-DF2 its top was over 0.1 eV lower (about 14% of a typical barrier) in 24, and that much higher in 11. Only 10 of the lower ones were converged saddles that lead to the products, and those were at most 0.5 eV lower.", "As a test of the program alone, VASP made r²SCAN+rVV10 single points on the same structures for 1099 steps of smaller fragments without spin. Its barriers differed from our DFT code's by a mean 0.004 eV (0.6% of their mean size), and by at most 0.03."], "outcome": "On the lowest proposed path DFT couldn't converge this step's saddle, so the barrier is only an estimate, which may be too high or too low. The top is no stationary point: DFT relaxed it with its reacting coordinates held where PET-MAD's path was highest, and with springs on any other bond within the adsorbate that was about to part. Its distances from the slab were held too, as a first relaxation slid away from that point or was otherwise unsound. ", "in_rev-vdW-DF2": {"apart": {"Ni(CH3CH(CH2)CH3)(tmeda)Cl*": "Ni to 2 Al; Cl to 2 Al", "H*": "H to 1 Al"}, "at_the_top": {"bonds_to_the_slab_Å": {"H6–Al(s)": [1.66], "Cl39–Al(s)": [2.33]}, "own_bonds_Å": {"Ni1–C2": 2.04, "C2–C5": 1.41, "C5–C7": 1.5, "C5–C11": 1.5, "Ni1–N19": 2.11, "C15–N19": 1.48, "N19–C20": 1.48, "N19–C24": 1.48, "C24–C27": 1.51, "Ni1–N30": 2.06, "C27–N30": 1.49, "N30–C31": 1.48, "N30–C35": 1.48, "Ni1–Cl39": 2.39}, "bader_charge_e": -1.02, "bader_charges_e": {"Ni1": 0.55, "C2": -0.22, "C5": 0.01, "C7": 0.03, "C11": 0.02, "C15": 0.3, "N19": -0.93, "C20": 0.28, "C24": 0.31, "C27": 0.3, "N30": -0.92, "C31": 0.29, "C35": 0.29, "Cl39": -0.79}, "work_function_eV": {"clean": 4.24, "with_it": 2.66}, "moment_of_the_cell_μB": 0.83, "largest_move_of_a_slab_atom_Å": 0.12, "wavenumbers_cm-1": "268i 28 39 49 52 59 71 81 93 106 123 135 155 159 164 192 196 205 210 216 221 229 234 247 275 282 290 292 325 369 389 394 398 429 444 460 473 582 592 631 693 755 780 783 827 918 923 931 960 971 978 990 994 1007 1020 1024 1044 1070 1073 1103 1139 1161 1191 1215 1223 1257 1263 1265 1312 1333 1343 1350 1365 1377 1379 1395 1405 1409 1410 1413 1417 1418 1425 1428 1434 1439 1442 1444 1448 1449 1453 1462 1508 2733 2873 2883 2884 2886 2891 2897 2902 2903 2952 2964 2965 2970 2980 2982 2992 2995 2996 3001 3017 3022 3035 3056 3068", "structure_Å": "Ni1 0.00 0.00 3.41; C2 0.35 -1.84 2.60; H3 0.79 -1.21 1.78; H4 -0.61 -2.30 2.37; C5 1.29 -2.66 3.25; H6 1.92 -3.63 1.75; C7 2.70 -2.22 3.53; H8 3.10 -1.57 2.74; H9 2.74 -1.64 4.47; H10 3.37 -3.09 3.64; C11 0.83 -3.85 4.03; H12 1.50 -4.71 3.86; H13 0.86 -3.64 5.12; H14 -0.20 -4.15 3.76; C15 1.02 2.26 5.08; H16 1.82 2.47 4.36; H17 1.35 1.44 5.74; H18 0.85 3.17 5.69; N19 -0.21 1.86 4.37; C20 -0.56 2.93 3.40; H21 -0.73 3.89 3.92; H22 -1.47 2.65 2.84; H23 0.26 3.06 2.69; C24 -1.31 1.67 5.34; H25 -0.88 1.25 6.26; H26 -1.77 2.64 5.61; C27 -2.35 0.74 4.75; H28 -3.18 0.58 5.47; H29 -2.79 1.18 3.84; N30 -1.74 -0.56 4.37; C31 -1.38 -1.33 5.58; H32 -0.58 -0.83 6.15; H33 -1.01 -2.32 5.27; H34 -2.26 -1.47 6.23; C35 -2.75 -1.32 3.61; H36 -3.67 -1.45 4.21; H37 -2.36 -2.32 3.35; H38 -2.99 -0.79 2.68; Cl39 1.94 0.90 2.33; Al(s) 2.10 -3.70 0.11; Al(s) 2.10 0.44 0.05"}}, "notes": ["Ni(CH3C(CH2)CH3)(tmeda)Cl* has no energy, as it relaxed to Ni(CH3C(CH2)CH3)* + tmeda* + Cl*.", "Whatever has over nine atoms other than H is in a wider cell than the rest. Each energy is taken against its own cell's clean slab.", "Past the top further bonds part, to give Ni(CH3C(CH2)CH3)(tmeda)* + Cl* + H*, so the path doesn't end at the equation's products, and any backward rate follows only from detailed balance."], "run_times": ["a search for a fragment's poses with the learned potential PET-MAD (165 atoms): 1,853 s on 16 vCPUs (Intel Xeon).", "a search for a step's saddles with the learned potential PET-MAD, 2 runs (165 atoms): 2,158 to 2,995 s each on 16 vCPUs (AMD EPYC, Intel Xeon).", "rev-vdW-DF2 search for a saddle and its ends in our DFT code, with the learned potential PET-MAD choosing the steps, 4 runs (165 atoms): 8,414 to 31,163 s each on 16 vCPUs (AMD EPYC, Intel Xeon).", "rev-vdW-DF2 relaxation of a slab in our DFT code (126 atoms): 69 s on 16 vCPUs (Intel Xeon).", "rev-vdW-DF2 single point on a slab in our DFT code, with a search for lower electronic states, 2 runs (126 atoms): 41 to 721 s each on 16 vCPUs (AMD EPYC).", "r²SCAN+rVV10 single point on a slab in our DFT code, with a search for lower electronic states (126 atoms): 311 s on 16 vCPUs (Intel Xeon).", "optB88-vdW single point on a slab in our DFT code, with a search for lower electronic states (126 atoms): 259 s on 16 vCPUs (Intel Xeon).", "RPBE single point on a slab in our DFT code, with a search for lower electronic states (126 atoms): 196 s on 16 vCPUs (Intel Xeon).", "searches for saddles and their ends with a learned potential, and not DFT (165 atoms): 27 s on one shared H100.", "rev-vdW-DF2 relaxation of a held top in our DFT code, with the learned potential PET-MAD choosing the steps, 3 runs (165 atoms): 424 to 865 s each on 16 vCPUs (AMD EPYC, Intel Xeon).", "rev-vdW-DF2 single point on a slab in our DFT code, with a search for lower electronic states (165 atoms): 342 s on 32 vCPUs (AMD EPYC).", "r²SCAN+rVV10 single point on a slab in our DFT code, with a search for lower electronic states (165 atoms): 953 s on 32 vCPUs (AMD EPYC).", "optB88-vdW single point on a slab in our DFT code, with a search for lower electronic states (165 atoms): 292 s on 32 vCPUs (AMD EPYC).", "RPBE single point on a slab in our DFT code, with a search for lower electronic states (165 atoms): 341 s on 32 vCPUs (AMD EPYC).", "rev-vdW-DF2 force constants of an adsorbate by finite differences in our DFT code, 7 runs (165 atoms): 1,298 to 8,355 s each on 16 vCPUs (AMD EPYC, Intel Xeon)."]}